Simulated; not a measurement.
{"formula": "C16H20MnN8O6", "space_group": "P-1", "property": "magnetocrystalline anisotropy and orbital moments", "method": {"name": "r²SCAN with spin–orbit coupling, in the projected form, by second variation", "program": "dft", "known_error": "On insulators with first-row d³ or high-spin d⁵ ions in our tests, it missed the measured anisotropy by up to 0.35 meV per magnetic atom. On eight of those in the DFT code, second variation missed by up to 0.13 meV, which was half of that crystal's measured value, and gave the wrong sign for one with a tiny anisotropy. r²SCAN has no unique form for spins that can tilt. On 60 random magnets with small cells, in the DFT code but with older PAW data and coarser k-meshes, the spin–orbit part in its multicollinear form, which we trust less, differed from the projected form's by a median of 21%, and had the other sign for 6. In the projected form, second variation came within 10% of self-consistent runs for 56 of the 58 of those that had both."}, "notes": ["These values belong to the calculated collinear order, which may well not be the real one, and another order would have others.", "The anisotropy is for 0 K, and includes the dipolar energy.", "The remaining notes are on the crystal's structure and ground state.", "r²SCAN makes azides too stable beside N₂. So an azide can seem stable though the real one would release energy by giving off N₂.", "Without a U, the gap in r²SCAN+rVV10 of a compound with moments on an open d shell can be several times too narrow.", "r²SCAN+rVV10 can choose the wrong magnetic order, or give one to a crystal that really has none."], "caution": "Some of these results are doubtful; see the notes after them.", "structure": {"cell": {"a": 5.255, "b": 9.573, "c": 10.326, "alpha": 68.46, "beta": 74.71, "gamma": 79.72}, "sites": [["Mn", "1a", 0, 0, 0], ["C", "2i", 0.0482, 0.6378, 0.8097], ["C", "2i", 0.122, 0.5122, 0.9386], ["C", "2i", 0.1455, 0.1046, 0.673], ["C", "2i", 0.3065, 0.6542, 0.5706], ["C", "2i", 0.3332, 0.1907, 0.5409], ["C", "2i", 0.3588, 0.1656, 0.413], ["C", "2i", 0.4413, 0.7733, 0.7009], ["C", "2i", 0.5001, 0.7154, 0.4529], ["O", "2i", 0.0527, 0.9379, 0.342], ["O", "2i", 0.2177, 0.0773, 0.7884], ["O", "2i", 0.2582, 0.0946, 0.0741], ["N", "2i", 0.2042, 0.5982, 0.273], ["N", "2i", 0.2299, 0.6915, 0.1612], ["N", "2i", 0.2552, 0.7864, 0.0463], ["N", "2i", 0.2758, 0.6871, 0.6903], ["H", "2i", 0.0424, 0.2633, 0.1606], ["H", "2i", 0.0894, 0.3994, 0.2306], ["H", "2i", 0.192, 0.4079, 0.9143], ["H", "2i", 0.1655, 0.5835, 0.572], ["H", "2i", 0.2435, 0.0309, 0.175], ["H", "2i", 0.2307, 0.0932, 0.4051], ["H", "2i", 0.2818, 0.5436, 0.9695], ["H", "2i", 0.4393, 0.1245, 0.0304], ["H", "2i", 0.3998, 0.793, 0.8017], ["H", "2i", 0.5113, 0.695, 0.3552]], "relaxed_in": "r²SCAN+rVV10", "starting_structure": "a measured one from the Crystallography Open Database"}, "values": {"anisotropy_constant_MJ_per_m3": 0.0095, "anisotropy_energy_meV_per_magnetic_atom": 0.027, "easy_axis": "[1 0.22 0]", "hard_axis": "[−0.71 1 −0.37]", "direction_is_clear_of_the_known_error": false, "spin_magnetisation_T": 0.13}, "ground_state": {"method": "r²SCAN+rVV10", "program": "dft", "energy_above_hull_meV_per_atom": 247, "magnetic_order": "ferromagnetic", "kind_of_order_is_decided_in_this_method": false}, "notes_on_the_results": {"notes": ["Spin–orbit coupling is added to the collinear state by second variation. In r²SCAN the spin moments within atomic spheres are Mn 4.11 μB. Without spin–orbit coupling, and on a rough k-mesh, the gap is about 0.7 eV.", "The easiest direction comes out as [1 0.22 0]. Spins along [−0.77 0.01 1] cost 0.0274 meV per magnetic atom more, and along [−0.71 1 −0.37], the hardest, 0.0660. The barrier between the first two is K = 0.0095 MJ/m³. K is less than semilocal functionals usually miss by in an insulator, so which direction is easier isn't settled.", "In meV per magnetic atom, the energy along [−0.77 0.01 1] less that along [1 0.22 0] is made of +0.0102 from spin–orbit coupling in second variation and +0.0173 from the dipolar fields between the atoms (without a sample's shape). Half the change in each element's spin–orbit energy is Mn +0.0205, C −0.0002, O −0.0048, N −0.0052, H +0.0000. That splits what two elements cause together equally between them, and would add up to the first part if second order were exact.", "Orbital moments projected on orthogonalised (Löwdin) atomic orbitals are all under 0.002 μB.", "The anisotropy field 2|K|/M would be 0.190 T and the hardness 0.87, but no field, magnetic hardness or energy product is given as a value, since K's sign isn't settled.", "The dipolar part is summed over the spin density of the run without spin–orbit coupling. It leaves out each atom's field on itself, taking an atom to be all the points that lie nearest to it. With touching spheres as the atoms, it would be +0.0214 meV per magnetic atom, in place of +0.0173.", "In its projected form, r²SCAN sees the spin density only along the direction that is being tested, so a tilt of the spins away from that direction has no exchange field.", "The finest k-mesh has 360 points, with a smearing of 0.05 eV. The directions are compared by their free energies at that smearing. The PAW data and the cutoff, of 594 eV, are the defaults of the DFT code.", "The remaining notes are on the crystal's structure and ground state.", "Its volume ends 6% smaller than in the measured structure from which it began. The calculation leaves out thermal and zero-point expansion.", "The magnetic order is undecided, since the lowest states are too close to rank with confidence."]}, "run_times": {"this_property": ["r²SCAN single point (51 atoms, 45 k-points, spin-polarised): 26 s on 8 vCPUs (Intel Xeon).", "NumPy and SciPy, dipolar sum over the spin density: 40 s on 8 vCPUs (Intel Xeon).", "r²SCAN single point with force-theorem magnetic anisotropy, continued from the converged state (51 atoms, 45 k-points, 360-point k-mesh for the non-self-consistent bands, spin-polarised): 5.5 min on 8 vCPUs (Intel Xeon).", "Together these used 53 vCPU-minutes."]}}